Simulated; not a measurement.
{"formula": "Mg5Pd2Zn", "space_group": "Pbam", "property": "electric field gradients and quadrupole couplings", "method": {"name": "r²SCAN", "program": "dft", "known_error": "In our tests on 74 crystals, 83 quadrupole couplings of various elements lay typically 10% from the measured ones, and within 25% four times in five, though small ones can be far off."}, "notes": ["The gradients are for atoms at rest. Vzz is the tensor's principal value of largest size. A coupling is the size of eQVzz/h, for the isotope's tabulated quadrupole moment Q (Stone, IAEA, INDC(NDS)-0833, 2021). A site's number counts its element's sites in the structure's order."], "caution": "Some of these results are doubtful; see the notes after them.", "values": {"sites": {"Mg1": {"Vzz_1e21_V_per_m2": 0.88, "asymmetry": 0.89, "isotope": "25Mg", "quadrupole_coupling_size_MHz": 4.24, "highest_NQR_line_MHz": 1.14}, "Mg2": {"Vzz_1e21_V_per_m2": 0.5, "asymmetry": 0.68, "isotope": "25Mg", "quadrupole_coupling_size_MHz": 2.39, "highest_NQR_line_MHz": 0.667}, "Mg3": {"Vzz_1e21_V_per_m2": 0.41, "asymmetry": 0.41, "isotope": "25Mg", "quadrupole_coupling_size_MHz": 1.97, "highest_NQR_line_MHz": 0.573}, "Pd": {"Vzz_1e21_V_per_m2": null}, "Zn": {"Vzz_1e21_V_per_m2": -1.39, "asymmetry": 0.9, "Vzz_axis": "at 35° to its shortest bond (to Mg)", "isotope": "67Zn", "quadrupole_coupling_size_MHz": 4.1, "highest_NQR_line_MHz": 1.1}}}, "structure": {"cell": {"a": 5.686, "b": 11.095, "c": 4.394}, "sites": [["Mg", "2a", 0, 0, 0], ["Mg", "4g", 0.1032, 0.2639, 0], ["Mg", "4h", 0.1829, 0.6131, 0.5], ["Pd", "4h", 0.1702, 0.8674, 0.5], ["Zn", "2c", 0, 0.5, 0]], "relaxed_in": "r²SCAN", "starting_structure": "a calculated one from the Alexandria database"}, "ground_state": {"method": "r²SCAN", "program": "dft", "energy_above_hull_meV_per_atom": 54, "magnetic_order": "none"}, "notes_on_the_results": {"notes": ["In 10²¹ V/m², Vzz comes out as −0.37 (asymmetry 0.58) at Pd. That isn't given as a value, since it changes much with the k-points.", "At Zn, a coarser mesh of k-points changes the gradient by 11%.", "At Mg1, Mg2 and Mg3, a coarser mesh of k-points may change the gradient by up to a quarter, or by 0.04 × 10²¹ V/m² where it is small.", "Where the asymmetry is near 1, Vzz's sign and axis say little."]}, "run_times": {"this_property": ["r²SCAN single point with electric field gradients, 2 runs (16 atoms): 10 s (336 k-points) and 24 s (640 k-points) on 16 vCPUs."]}}